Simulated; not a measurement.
{"formula": "Sc2Co2Sn", "space_group": "Immm", "property": "magnetic ground state among collinear orders", "method": {"name": "r²SCAN", "program": "dft", "known_error": "On metals of V to Ni other than oxides and halides in our tests, it told rightly whether a magnet has a net moment or is an antiferromagnet in 82 of 96, made strong magnets' net moments 14% too large on average, and gave moments to 13 of 22 that have no magnetic order. Its competing phases and elements may have used any of our builds. Put on one zero, their energies agreed within 0.13 meV per atom in nine of ten, but about one magnetic run in fifty ended in another state."}, "notes": ["The moments are spins alone, and a site's is that within a sphere whose radius is about 0.4 of its atom's shortest bond.", "The values with spin–orbit coupling rest on a further run, with no atom moved and the spins started along c. All the others leave it out.", "Moments that are too large can reverse the polarisation's sign, as they do in iron.", "r²SCAN puts the magnetic metals Cr, Fe and Co too low in energy beside many of their compounds, so one that has been made can seem unstable, most of all where that element is among its competing phases.", "In our tests r²SCAN made most magnetic metals' net moments too large, a few by over half. A weak moment can be several times too large, and even a large one may not be real."], "caution": "Some of these results are doubtful; see the notes after them.", "structure": {"cell": {"a": 4.201, "b": 5.28, "c": 7.782}, "sites": [["Sc", "4i", 0, 0, 0.2938], ["Co", "4g", 0, 0.2922, 0], ["Sn", "2b", 0, 0.5, 0.5]], "relaxed_in": "r²SCAN", "starting_structure": "a calculated one from the Alexandria database"}, "values": {"magnetic_order": "ferromagnetic", "kind_of_order_is_decided_in_this_method": true, "net_moment_μB_per_formula_unit": 1.1, "magnetisation_T": 0.15, "site_moments_μB": {"Sc": -0.31, "Co": 1.22}, "spin_polarisation_at_fermi_level_percent": -8, "with_spin_orbit": {"sizes_of_spin_moments_μB": {"Sc": 0.31, "Co": 1.24}, "net_spin_moment_μB_per_formula_unit": 1.14}, "without_it_on_the_same_k_points": {"sizes_of_spin_moments_μB": {"Sc": 0.31, "Co": 1.24}, "net_spin_moment_μB_per_formula_unit": 1.14}, "list_of_orders": [{"order": "parallel spins", "energy_meV_per_magnetic_atom": 0}, {"order": "spins opposed in none of the Co–Co pairs at 3.08 Å, half at 4.20 Å and 1/4 at 4.44 Å", "energy_meV_per_magnetic_atom": 27}, {"order": "spins opposed in none of the Co–Co pairs at 3.08 Å, all at 4.20 Å and half at 4.44 Å", "energy_meV_per_magnetic_atom": 32}, {"order": "spins opposed in all of the Co–Co pairs at 3.08 Å, all at 4.20 Å and half at 4.44 Å", "energy_meV_per_magnetic_atom": 32}]}, "ground_state": {"method": "r²SCAN", "program": "dft", "energy_above_hull_meV_per_atom": 81}, "notes_on_the_results": {"notes": ["By their coarse meshes of k-points, the list's energies can be several meV off.", "The polarisation is averaged over about 0.1 eV, and is negative since it favours the minority spin.", "The opposed moments on Sc are too small to count in the order's name, and over 0.5 μB they would make it ferrimagnetic.", "This is the lowest state found from 13 collinear starts. The list's distances and energies, per Co, are from rougher runs with fewer k-points, on the structure relaxed from parallel spins. With the two compared states relaxed and with the full k-points, the best other state of short period (spins opposed in all of the pairs at 3.08 Å, all at 4.20 Å and half at 4.44 Å) lies 28 meV per Co higher. An order that turns over less often, as with two layers up and two down, or unevenly, as with one spin in four, lies closer to parallel spins, at +22 meV per Co with the full k-points, but isn't counted as the best other state. The list leaves out further states, from +33 up."]}}